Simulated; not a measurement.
{"series": "Loss of X from Ge(NMe2)X3 as a radical, in the gas", "what_changes": "the ligand X", "about": "These values are gathered from the members' own records, and the series may have further members that aren't given here. A pair of members is compared in the methods that have both. The methods disagree on it if two put it in opposite orders, each by more than any stated margin, and it's otherwise too close to tell if one is within that margin. Signs are counted likewise. A percentage is null where the mean size is within the margin. Agreement between methods doesn't show that they're right.", "quantities": [{"quantity": "the reaction's enthalpy at 298 K, in kJ/mol", "methods_and_checks": ["Single points, in Gaussian bases, on PBE0-D3(BJ) structures, with shared vibrational and spin–orbit terms. CCSD(T) is in a triple-zeta basis, with MP2's correction to quadruple zeta. A member may never have been made. The check that follows covers only the members that are marked as within it. On 36 measured main-group bond enthalpies (nearly all to H, halogens or alkyls, and none of them to Ga or In), ωB97M-V is off by a mean of 10 kJ/mol (3.1%), and passes the marks that were set beforehand."], "members": [{"member": "GeH3(NMe2) (X = H)", "note": "It's within the check.", "ωB97M-V": 329.4, "PBE0-D3(BJ)": 315.6, "r²SCAN-D4": 313.7, "ωB97M(2)": 335.3, "CCSD(T)": 337.7}, {"member": "GeMe3(NMe2) (X = Me)", "note": "It's within the check.", "ωB97M-V": 322.6, "PBE0-D3(BJ)": 311.4, "r²SCAN-D4": 291.0, "ωB97M(2)": 329.1, "CCSD(T)": 325.8}, {"member": "GeCl3(NMe2) (X = Cl)", "note": "It's within the check.", "ωB97M-V": 368.8, "PBE0-D3(BJ)": 358.7, "r²SCAN-D4": 350.2, "ωB97M(2)": 375.1, "CCSD(T)": 372.4}, {"member": "Ge(NMe2)(OH)3 (X = OH, hydroxo)", "ωB97M-V": 427.4, "PBE0-D3(BJ)": 411.3, "r²SCAN-D4": 402.0, "ωB97M(2)": 437.0, "CCSD(T)": 440.3}, {"member": "Ge(NMe2)(OiPr)3 (X = OiPr, isopropoxo)", "ωB97M-V": 382.5, "PBE0-D3(BJ)": 360.0, "r²SCAN-D4": 345.4, "ωB97M(2)": 393.2, "CCSD(T)": 400.9}], "agreement": {"margin": 4.0, "all methods": {"on_each_member's_sign": {"agree": 5, "disagree": 0}, "on_each_pair's_order": {"agree": 9, "disagree": 1}}, "PBE0-D3(BJ) against ωB97M-V": {"on_each_member's_sign": {"agree": 5, "disagree": 0}, "on_each_pair's_order": {"agree": 9, "disagree": 0, "too_close_to_tell": 1}, "mean_difference": -14.7, "mean_absolute_difference_as_percent_of_the_mean_size": 4.0, "mean_absolute_difference_in_changes_between_members_as_percent_of_their_mean_size": 11.3}, "r²SCAN-D4 against ωB97M-V": {"on_each_member's_sign": {"agree": 5, "disagree": 0}, "on_each_pair's_order": {"agree": 9, "disagree": 1}, "mean_difference": -25.7, "mean_absolute_difference_as_percent_of_the_mean_size": 7.0, "mean_absolute_difference_in_changes_between_members_as_percent_of_their_mean_size": 21.2}, "ωB97M(2) against ωB97M-V": {"on_each_member's_sign": {"agree": 5, "disagree": 0}, "on_each_pair's_order": {"agree": 10, "disagree": 0}, "mean_difference": 7.8, "mean_absolute_difference_as_percent_of_the_mean_size": 2.1, "mean_absolute_difference_in_changes_between_members_as_percent_of_their_mean_size": 4.9}, "CCSD(T) against ωB97M-V": {"on_each_member's_sign": {"agree": 5, "disagree": 0}, "on_each_pair's_order": {"agree": 10, "disagree": 0}, "mean_difference": 9.28, "mean_absolute_difference_as_percent_of_the_mean_size": 2.5, "mean_absolute_difference_in_changes_between_members_as_percent_of_their_mean_size": 15.1}}}, {"quantity": "the length of the bond that breaks, in Å", "methods_and_checks": ["Relaxed in PBE0-D3(BJ), in the DFT code. On 33 measured gas-phase bond lengths, PBE0-D3(BJ) is off by a mean of 0.009 Å (0.5%), and passes the marks that were set beforehand."], "members": [{"member": "GeH3(NMe2) (X = H)", "PBE0-D3(BJ)": 1.542}, {"member": "GeMe3(NMe2) (X = Me)", "PBE0-D3(BJ)": 1.956}, {"member": "GeCl3(NMe2) (X = Cl)", "PBE0-D3(BJ)": 2.145}, {"member": "Ge(NMe2)(OH)3 (X = OH, hydroxo)", "PBE0-D3(BJ)": 1.765}, {"member": "Ge(NMe2)(OiPr)3 (X = OiPr, isopropoxo)", "PBE0-D3(BJ)": 1.761}]}]}